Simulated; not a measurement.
{"formula": "ScRuPdZn", "space_group": "Pmmm", "property": "plasma frequency and Fermi velocity", "method": {"name": "r²SCAN", "program": "The DFT code and BoltzTraP2 26.3.1", "known_error": "In our tests on 28 metals, its plasma frequencies missed the measured ones by 13% in the median and were mostly too high, most of all in the magnets Fe and FeSn, at 1.7 and 2.6 times the measured."}, "notes": ["BoltzTraP2 interpolated the bands from 540 irreducible k-points. The sums over the Fermi surface are at 300 K, without spin–orbit coupling. The plasma frequency is Drude's, unscreened. All electrons are taken to have one mean free path λ, which isn't calculated. Correlations that make electrons heavier are left out."], "structure": {"cell": {"a": 3.305, "b": 4.208, "c": 4.318}, "sites": [["Sc", "1a", 0, 0, 0], ["Ru", "1f", 0.5, 0.5, 0], ["Pd", "1d", 0.5, 0, 0.5], ["Zn", "1g", 0, 0.5, 0.5]], "relaxed_in": "r²SCAN", "starting_structure": "a calculated one from the Alexandria database"}, "values": {"plasma_frequency_eV": 4.64, "rms_fermi_velocity_1e5_m_per_s": 5.82, "resistivity_times_mean_free_path_1e-16_ohm_m2": 13.9, "lowest_plasma_frequency_eV": 3.82, "highest_plasma_frequency_eV": 5.15, "resistivity_times_mean_free_path_along_best_axis_1e-16_ohm_m2": 10.6, "resistivity_times_mean_free_path_along_worst_axis_1e-16_ohm_m2": 20.9}, "ground_state": {"method": "r²SCAN", "program": "dft", "energy_above_hull_meV_per_atom": 6, "magnetic_order": "none"}, "notes_on_the_results": {"notes": ["The plasma frequency is 5.15 eV along c, 4.85 along b and 3.82 along a, with a root mean square of 4.64. On their own k-mesh, these sums have 0.37 states per eV and atom at the Fermi level.", "The resistivity times λ is 10.6 × 10⁻¹⁶ Ω m² along c, 13.4 along b and 20.9 along a, with a harmonic mean of 13.9."]}, "run_times": {"this_property": ["r²SCAN single point with band energies, 3 runs (4 atoms, 756 k-points): from 13 s (bands at 216 k-points) to 16 s (bands at 540 k-points) on 4 vCPUs (AMD EPYC), summing to 43 s.", "BoltzTraP2, band interpolation and Boltzmann transport, 2 runs (4 atoms, 3 bands): 8 s (216 irreducible k-points) and 8 s (540 irreducible k-points) on 4 vCPUs (Intel Xeon).", "Together these used 3.9 vCPU-minutes."]}}